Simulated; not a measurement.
{"formula": "HfSnO4", "space_group": "Cmmm", "property": "point defect", "of": {"defect": "Sn vacancy"}, "method": {"name": "HSE06 supercell at one k-point, with the atoms held where r²SCAN left them after a search in PBEsol, and corrected for its size", "program": "VASP 6.6.1, with our DFT code for the band gap and the permittivities, and pydefect 0.10.1 for the correction", "known_error": "This sort of defect wasn't checked systematically, but donors' levels deeper than 0.1 eV were 0.3 eV from measured ones on average, and anion vacancies' 0.5 eV; it binds localised holes less deeply than our study in r²SCAN, by up to 2 eV in the widest gaps."}, "notes": ["Charges from +4 to −4 were calculated, in a supercell of 72 atoms whose images lie 9.6 Å apart. There, at one mean-value k-point, away from Γ, VASP relaxed 79 defect structures with PBEsol, and then, with r²SCAN, the best at each charge that the defect held. A relaxation stops, often at its first step in the second functional, once it is predicted to gain under 4 meV more in the first or 8 meV in the second, and that gain is counted. One that runs out of steps may have up to 50 meV left. The size correction (after Kumagai and Oba) uses a static permittivity of 14.2 to 17.7 by axis.", "At a charge of −2 or above, the vacancy's holes can bond the anions around it in many ways. So further starting structures brought those anions together, or moved one towards the empty site. The most promising new structures, if any, were also relaxed in r²SCAN, and count where it finds them clearly lower. A still lower one isn't ruled out.", "Only the nearest neighbours are listed, so longer bonds may be left out.", "The remaining notes are on the crystal's structure and ground state.", "The gap in r²SCAN is typically 20 to 30% too narrow, by our tests."], "caution": "Some of these results are doubtful; see the notes after them.", "structure": {"cell": {"a": 6.779, "b": 6.831, "c": 3.201}, "sites": [["Hf", "2a", 0, 0, 0], ["Sn", "2c", 0.5, 0, 0.5], ["O", "4h", 0.1957, 0, 0.5], ["O", "4i", 0, 0.3062, 0]], "relaxed_in": "r²SCAN", "starting_structure": "a calculated one, made by putting other elements into a structure from the Materials Project or the Crystallography Open Database and relaxing it with the learned potential PET-OMat"}, "values": {"host_band_gap_eV": 4.12, "stable_charges": null, "transition_levels": [{"charges": "+4/+3", "above_valence_band_eV": null, "below_conduction_band_eV": null}, {"charges": "+3/+1", "above_valence_band_eV": null, "below_conduction_band_eV": null}, {"charges": "+1/0", "above_valence_band_eV": 1.34, "below_conduction_band_eV": 2.78}, {"charges": "0/-4", "above_valence_band_eV": 1.67, "below_conduction_band_eV": 2.44}]}, "ground_state": {"method": "r²SCAN", "program": "our DFT code", "energy_above_hull_meV_per_atom": 26, "magnetic_order": "none"}, "notes_on_the_results": {"notes": ["VASP then ran HSE06 on nine of the defect's structures and on the perfect cell, with the atoms held. Those are the states that were stable in r²SCAN or might become so, and the hybrid hasn't tested any other charge. The valence-band top is the perfect cell's highest level, moved by r²SCAN's step from its k-point to the true top, and the gap of 4.1 eV is HSE06's by our DFT code. These values leave out spin–orbit coupling, which hardly changes the ground state's gap.", "The study in r²SCAN has these doubts. The closed shell at a charge of +2 came out unstable beside a stable open one, from whose structure it wasn't started. So a lower form or spin of it may have been missed, and its energy and levels aren't settled. By this method a hole also traps itself in the perfect crystal, by 0.29 eV, so no more than the rest of its depth binds it to the defect. The hybrid ran only on its structures, so a level beside a charge of +2 isn't settled here either.", "A hybrid can put a charge's structures and spins in another order than r²SCAN does, and tends to favour bonds between anions. So any other one that r²SCAN had relaxed was to be repeated too, if by r²SCAN's differences of energy it would come within 0.2 eV of being stable in HSE06, or within 0.8 eV where it has more such bonds than r²SCAN's choice. None came so near.", "As the Fermi level rises through the gap, the defect's charge seems to go from +4 to +3, then +1, then 0, then −4. (+1/0) lies 1.34 eV above the valence-band top and 2.78 eV below the conduction-band bottom. (0/−4) lies 1.67 eV above the valence-band top and 2.44 eV below the conduction-band bottom. It takes more than one electron at once (negative U), and there the charge −1 lies 0.14 eV higher, −2 lies 0.55 eV higher and −3 lies 0.15 eV higher.", "At a charge of −4, its 6 nearest O (at first 2.07 Å away) move about 0.2 Å outwards. At a charge of 0, one O atom nearby moves 2.0 Å, into the empty site, and then has 2 O at 1.44 to 1.49 Å. At a charge of +1, with one unpaired electron and 80% of the atoms' spin on two O, one O atom nearby moves 2.1 Å, into the empty site, and then has 2 O at 1.36 Å. At a charge of +3, with one unpaired electron and 88% of the atoms' spin on two O, one O atom nearby moves 2.8 Å, into the empty site, and then has 2 O at 1.42 to 1.51 Å, while 2 other O atoms move 1.7 to 2.7 Å, and 5 atoms have between them formed 3 O–O bonds of 1.34 to 1.51 Å. At a charge of +4, one O atom nearby moves 3.1 Å, into the empty site, and then has 1 O at 1.41 Å, while 2 other O atoms move 1.8 to 2.9 Å, and 6 atoms have between them formed 4 O–O bonds of 1.41 to 1.55 Å.", "At a charge of −1, HSE06 leaves a force of 1.6 eV/Å, net of any in the perfect cell, on an atom of a localised state that misses being stable by 0.14 eV, so that state might gain up to some tenths of an eV by relaxing. With self-interaction taken out, the study in r²SCAN traps a hole 1.85 eV from the valence-band top, at a charge of −3. Methods can differ by half an eV or more on such a carrier, even on one structure.", "In the study in r²SCAN, the last hole at a charge of +4 is bound hardly more deeply, if at all, than one that traps itself in the perfect crystal, which gains 0.29 eV with its self-interaction avoided. So it may belong or pass to the host, and that charge may not be stable. HSE06 often makes so wide a gap too narrow, by a few tenths of an eV or, in the widest, by over 2 eV, so levels may lie further from one edge or both than is given, and one just inside the true gap may be missed.", "At one or more charges, the potentials at the distant atoms, on which the correction for the supercell's size is aligned, disagree among themselves. So that correction is unusually uncertain there, and the values that it's likeliest to spoil aren't given."]}, "run_times": {"this_property": ["Our DFT code, r²SCAN single point (6 atoms, 128 k-points): 15 s on 4 vCPUs (AMD EPYC 7R43).", "Our DFT code, HSE06 single point (6 atoms, 64 k-points): 5 s on 16 vCPUs (AMD EPYC).", "Our DFT code, r²SCAN single point with band energies (6 atoms, 250 k-points, bands at 4 k-points): 7 s on 4 vCPUs (Intel Xeon Platinum 8488C).", "Our DFT code, r²SCAN DFPT Γ-point phonons, permittivity and Born charges with their ground state (6 atoms, 128 k-points, further k-points of its own for the field's response): 26 s on 4 vCPUs (Intel Xeon 6975P-C).", "pydefect, finite-size charge corrections, 88 runs: 2 to 4 s each on 4 vCPUs, summing to 3.5 min.", "Its runs, timed or not, include those on the perfect crystal, and the semilocal search for the defect's structures."]}}